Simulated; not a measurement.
{"formula": "Nb3Br8", "space_group": "R-3m", "property": "the electronic and static permittivities, Born charges and optical vibrations at Γ", "method": {"name": "the dielectric response, starting from the crystal as relaxed in HSE06", "program": "our DFT code", "as_run": ["Our DFT code calculated the response to a field and the vibrations at Γ by perturbation theory in HSE06, for the relaxed crystal, in its magnetic order. The force constants come from a coarser k-mesh than usual, on which soft polar vibrations come out too soft."], "in_general": "Perturbation theory gives the electronic permittivity and, except in most magnets, the Born charges. Where it can't take the ground state's functional, another stands in. Harmonic vibrations give the ions' part. Against measurements, r²SCAN's electronic permittivity was typically 5% off (HSE06's 2%), at worst 31% high or 66% low, and the top frequency 3%. Across 120 crystals, r²SCAN's static permittivity was typically 4% off below 20, and 21% above. Our DFT code gives the electrons' response and force constants. A repeat uses VASP. Our own scripts take slopes where runs give only forces or Berry phases, impose symmetry and sum rules, find the modes, and apply Gonze and Lee's formulas."}, "notes": ["Our DFT code calculated the response to a field and the vibrations at Γ by perturbation theory in HSE06, for the relaxed crystal, in its magnetic order. The force constants come from a coarser k-mesh than usual, on which soft polar vibrations come out too soft."], "caution": "Some of these results are doubtful; see the notes after them.", "values": {"electronic_permittivity": null, "static_permittivity": null, "refractive_index": null, "birefringence": null, "lowest_optical_vibration_at_Γ_in_cm⁻¹": null, "highest_vibration_at_Γ_without_the_longitudinal_shift_in_cm⁻¹": null, "highest_vibration_at_Γ_with_the_longitudinal_shift_in_cm⁻¹": null}, "structure": {"cell": {"a": 7.101, "c": 43.709}, "sites": [["Nb", "18h", 0.1336, 0.8664, 0.4145], ["Br", "6c", 0, 0, 0.2204], ["Br", "6c", 0, 0, 0.3694], ["Br", "18h", 0.1647, 0.8353, 0.9514], ["Br", "18h", 0.1644, 0.8356, 0.5454]], "relaxed_in": "HSE06", "starting_structure": "a measured one from the Crystallography Open Database"}, "notes_on_the_results": {"notes": ["This tool's values are printed only as calculated, and are too unsure to count as results. The response to a field didn't converge with the k-points of our usual mesh, and a run on a finer one gave no result.", "Electronic permittivity ε∞, with the ions held: 7.01 in the plane of a and b and 3.21 along c, with a mean of 5.74. Well below the gap and above the vibrations, the mean gives a refractive index of 2.396, and the birefringence is 0.856, with the lower index for a field along c.", "Born charges in e, as means over directions: Nb +2.35 (principal values +0.87, +1.97 and +4.20), Br1 −1.15 (principal values −1.61, −1.61 and −0.23), Br2 +0.12 (principal values −0.28, +0.33 and +0.33), Br3 −1.41 (principal values −3.42, −0.45 and −0.36), Br4 −0.60 (principal values −1.93, −0.09 and +0.22).", "Static permittivity, with the ions free and the cell held: 11.0 in the plane of a and b and 3.34 along c, with a mean of 8.42. Of the 2.67 that the ions add to the mean, 1.15 comes from the vibration at 164 cm⁻¹ (kinetic energy 94% Br), 0.68 from that at 202 cm⁻¹ (56% Nb and 44% Br) and 0.29 from that at 64 cm⁻¹ (99% Br). The polar vibrations' mean frequency, weighted by what each adds and taken over inverse squares, is 128 cm⁻¹.", "Optical vibrations at Γ, without the longitudinal shift, run from 6 to 311 cm⁻¹, and number 63. The lowest one's kinetic energy is 69% Br and 31% Nb, and the highest one's 62% Nb and 38% Br. With the field that a long polar wave brings, the highest frequency in any direction is 311 cm⁻¹.", "The lowest frequency is too near zero to tell whether the crystal would distort, since for such a vibration a real one under 20 cm⁻¹ can't be told from an imaginary one."], "on_the_method": {"caveats": ["This tool's values are printed only as calculated, and are too unsure to count as results.", "The lowest frequency is too near zero to tell whether the crystal would distort, since for such a vibration a real one under 20 cm⁻¹ can't be told from an imaginary one."]}}, "run_times": {"this_calculation": ["Our DFT code, HSE06 DFPT Γ-point phonons with their ground state (22 atoms, 16 k-points, spin-polarised): 8.3 h on 32 vCPUs (Intel Xeon).", "Our DFT code, HSE06 single point (22 atoms, 16 k-points, spin-polarised): 64 s on 16 vCPUs (AMD EPYC).", "Our DFT code, HSE06 DFPT permittivity and Born charges with their ground state (22 atoms, 16 k-points, spin-polarised): 88 min on 32 vCPUs (AMD EPYC).", "Our DFT code, HSE06 DFPT permittivity and Born charges with their ground state, unfinished (22 atoms, 50 k-points, spin-polarised): 10 h on 32 vCPUs (Intel Xeon).", "Together these used 632 vCPU-hours."]}}